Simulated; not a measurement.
{"formula": "HgZnS2", "space_group": "Pna2_1", "property": "Raman spectrum", "method": {"name": "harmonic modes at Γ, from force constants, Born charges and Raman tensors by perturbation theory in r²SCAN, with Placzek's formula for a powder's areas at 532 nm and 300 K, off resonance", "program": "The DFT code, with our own scripts for the modes, their symmetries and their areas", "known_error": "In our tests on 40 insulators, half of 110 measured Raman lines were met within 1.4%, and nine in ten within 7%; the line of largest area was the one that is measured strongest in 8 of 10 crystals (whose spectra we took from memory), and no efficiency was set against a measured one."}, "notes": ["Strongest means of largest area. Widths aren't calculated, and a narrow line may stand taller.", "Only a few kinds of bond are examined in naming a mode's motion, so it may also stretch others.", "Stability away from Γ wasn't calculated.", "The values leave out spin–orbit coupling."], "caution": "Some of these results are doubtful; see the notes after them.", "values": {"lines_allowed_by_symmetry": 45, "strongest_line_cm-1": 278, "strongest_line_percent_of_area": 30, "strongest_line_efficiency_1e-9_per_cm_per_sr": 670, "total_efficiency_1e-9_per_cm_per_sr": 2300, "lines": [{"frequency_cm-1": 29, "symmetry": "A1", "area_percent_of_strongest": null, "kinetic_energy_and_motion": "Hg 91%"}, {"frequency_cm-1": 31, "symmetry": "A2", "area_percent_of_strongest": null, "kinetic_energy_and_motion": "Hg 90%"}, {"frequency_cm-1": 33, "symmetry": "B1", "area_percent_of_strongest": null, "kinetic_energy_and_motion": "Hg 83%"}, {"frequency_cm-1": 35, "symmetry": "A1", "area_percent_of_strongest": null, "kinetic_energy_and_motion": "Hg 87%"}, {"frequency_cm-1": 41, "symmetry": "A2", "area_percent_of_strongest": null, "kinetic_energy_and_motion": "Hg 88%"}, {"frequency_cm-1": 44, "symmetry": "B2", "area_percent_of_strongest": null, "kinetic_energy_and_motion": "Hg 90%"}, {"frequency_cm-1": 50, "symmetry": "B2", "area_percent_of_strongest": null, "kinetic_energy_and_motion": "Hg 85%"}, {"frequency_cm-1": 50, "symmetry": "B1", "area_percent_of_strongest": 4, "kinetic_energy_and_motion": "Hg 80%"}, {"frequency_cm-1": 53, "symmetry": "A2", "area_percent_of_strongest": 2, "kinetic_energy_and_motion": "Hg 83%"}, {"frequency_cm-1": 65, "symmetry": "B1", "area_percent_of_strongest": 28, "kinetic_energy_and_motion": "Zn 53%, Hg 30%, S 17%"}, {"frequency_cm-1": 71, "symmetry": "A1", "area_percent_of_strongest": 70, "kinetic_energy_and_motion": "Zn 60%, Hg 21%, S 19%"}, {"frequency_cm-1": 83, "symmetry": "B2", "area_percent_of_strongest": 13, "kinetic_energy_and_motion": "Zn 57%, Hg 27%, S 16%"}, {"frequency_cm-1": 85, "symmetry": "A1", "area_percent_of_strongest": 17, "kinetic_energy_and_motion": "Zn 71%, S 19%"}, {"frequency_cm-1": 88, "symmetry": "A2", "area_percent_of_strongest": 2, "kinetic_energy_and_motion": "Zn 80%, S 19%"}, {"frequency_cm-1": 124, "symmetry": "B1", "area_percent_of_strongest": "<1", "kinetic_energy_and_motion": "Zn 61%, Hg 22%, S 16%"}, {"frequency_cm-1": 125, "symmetry": "A2", "area_percent_of_strongest": 2, "kinetic_energy_and_motion": "Zn 63%, Hg 22%, S 15%"}, {"frequency_cm-1": 145, "symmetry": "B2", "area_percent_of_strongest": 3, "kinetic_energy_and_motion": "Zn 69%, Hg 17%"}, {"frequency_cm-1": 148, "symmetry": "A1", "area_percent_of_strongest": 3, "kinetic_energy_and_motion": "Zn 71%, Hg 18%"}, {"frequency_cm-1": 156, "symmetry": "A2", "area_percent_of_strongest": "<1", "kinetic_energy_and_motion": "Zn 82%"}, {"frequency_cm-1": 158, "symmetry": "B2", "area_percent_of_strongest": "<1", "kinetic_energy_and_motion": "Zn 79%"}, {"frequency_cm-1": 159, "symmetry": "B1", "area_percent_of_strongest": "<1", "kinetic_energy_and_motion": "Zn 76%"}, {"frequency_cm-1": 217, "symmetry": "B1", "area_percent_of_strongest": 4, "kinetic_energy_and_motion": "S 78%, Zn 18%"}, {"frequency_cm-1": 221, "symmetry": "A1", "area_percent_of_strongest": 7, "kinetic_energy_and_motion": "S 82%"}, {"frequency_cm-1": 224, "symmetry": "A1", "area_percent_of_strongest": 11, "kinetic_energy_and_motion": "S 84%"}, {"frequency_cm-1": 230, "symmetry": "A2", "area_percent_of_strongest": 5, "kinetic_energy_and_motion": "S 91%"}, {"frequency_cm-1": 230, "symmetry": "B2", "area_percent_of_strongest": 3, "kinetic_energy_and_motion": "S 70%, Zn 27%"}, {"frequency_cm-1": 236, "symmetry": "B1", "area_percent_of_strongest": "<1", "kinetic_energy_and_motion": "S 90%"}, {"frequency_cm-1": 251, "symmetry": "A2", "area_percent_of_strongest": 3, "kinetic_energy_and_motion": "S 90%"}, {"frequency_cm-1": 261, "symmetry": "B2", "area_percent_of_strongest": "<1", "kinetic_energy_and_motion": "S 95%"}, {"frequency_cm-1": 263, "symmetry": "A1", "area_percent_of_strongest": 3, "kinetic_energy_and_motion": "S 85%"}, {"frequency_cm-1": 263, "symmetry": "B1", "area_percent_of_strongest": 3, "kinetic_energy_and_motion": "S 84%; stretches Zn–S"}, {"frequency_cm-1": 266, "symmetry": "A2", "area_percent_of_strongest": 1, "kinetic_energy_and_motion": "S 91%"}, {"frequency_cm-1": 271, "symmetry": "B2", "area_percent_of_strongest": 3, "kinetic_energy_and_motion": "S 87%; stretches Zn–S"}, {"frequency_cm-1": 278, "symmetry": "A1", "area_percent_of_strongest": 100, "kinetic_energy_and_motion": "S 99%"}, {"frequency_cm-1": 286, "symmetry": "A2", "area_percent_of_strongest": "<1", "kinetic_energy_and_motion": "S 83%, Zn 17%; stretches Zn–S"}, {"frequency_cm-1": 293, "symmetry": "B1", "area_percent_of_strongest": 1, "kinetic_energy_and_motion": "S 84%, Zn 16%; stretches Zn–S"}, {"frequency_cm-1": 294, "symmetry": "B2", "area_percent_of_strongest": 4, "kinetic_energy_and_motion": "S 91%"}, {"frequency_cm-1": 300, "symmetry": "A1", "area_percent_of_strongest": 12, "kinetic_energy_and_motion": "S 83%, Zn 17%; stretches Zn–S"}, {"frequency_cm-1": 309, "symmetry": "A2", "area_percent_of_strongest": 1, "kinetic_energy_and_motion": "S 91%; stretches Zn–S"}, {"frequency_cm-1": 309, "symmetry": "B2", "area_percent_of_strongest": "<1", "kinetic_energy_and_motion": "S 97%; stretches Zn–S"}, {"frequency_cm-1": 314, "symmetry": "B1", "area_percent_of_strongest": 5, "kinetic_energy_and_motion": "S 88%; stretches Zn–S"}, {"frequency_cm-1": 315, "symmetry": "A2", "area_percent_of_strongest": 3, "kinetic_energy_and_motion": "S 88%; stretches Zn–S"}, {"frequency_cm-1": 317, "symmetry": "A1", "area_percent_of_strongest": 11, "kinetic_energy_and_motion": "S 87%; stretches Zn–S"}, {"frequency_cm-1": 320, "symmetry": "B2", "area_percent_of_strongest": 3, "kinetic_energy_and_motion": "S 91%; stretches Zn–S"}, {"frequency_cm-1": 323, "symmetry": "B1", "area_percent_of_strongest": 5, "kinetic_energy_and_motion": "S 95%; stretches Zn–S"}], "optical_modes_by_where_symmetry_allows_them": {"Raman": "12A2", "Raman and infrared": "11A1 + 11B1 + 11B2"}, "mean_electronic_permittivity": 6.82}, "structure": {"cell": {"a": 6.876, "b": 8.001, "c": 6.549}, "sites": [["Hg", "4a", 0.0878, 0.1244, 0], ["Zn", "4a", 0.0781, 0.6258, 0.0032], ["S", "4a", 0.0664, 0.6099, 0.6467], ["S", "4a", 0.0975, 0.1397, 0.6096]], "relaxed_in": "r²SCAN", "starting_structure": "a calculated one from the Alexandria database"}, "ground_state": {"method": "r²SCAN", "program": "dft", "energy_above_hull_meV_per_atom": 22, "magnetic_order": "none"}, "notes_on_the_results": {"notes": ["Its lines under 50 cm⁻¹ aren't counted among the strongest, in the shares or in the efficiencies. They lie close to the laser's own line, and their areas go nearly as the inverse square of an unsure frequency. As calculated, and in percent of the strongest line above 50 cm⁻¹, those areas are 107 at 29, 46 at 31, 6 at 33, 39 at 35, 2 at 41, 8 at 44 and under 1 at 50 cm⁻¹.", "The line at 71 cm⁻¹ is 70% as strong as the strongest, so the calculation's error could make them change places.", "In the vibration at 278 cm⁻¹, with the largest move of an atom taken as 0.1 Å, the first-order changes of length include +0.02 to +0.07 Å for Zn–S (2.33 to 2.34 Å long) and −0.08 to −0.05 Å for Hg–S (2.56 to 2.57 Å long).", "For the three strongest lines above 50 cm⁻¹, the sites with at least 15% of the kinetic energy are: S1 (55%) and S2 (43%) in the A1 line at 278 cm⁻¹; Zn (60%) and Hg (21%) in the A1 line at 71 cm⁻¹; Zn (53%), Hg (30%) and S2 (16%) in the B1 line at 65 cm⁻¹. An element's sites are numbered in the structure's order.", "With a least direct gap of only 1.07 eV in r²SCAN, the Raman strengths are rough, and in our test a gap of 1.2 eV gave ZnO the wrong strongest line. They grow fast as a gap narrows, so any error in the gap shows in them, and a laser of 2.33 eV that is near the real gap, or above it, gives other strengths, by resonance.", "Polar modes are given at their transverse frequencies, with only the Raman area that is scattered within about 15 cm⁻¹ of those. Their longitudinal and oblique waves scatter at other frequencies, up to 329 cm⁻¹, and are left out of the lines, the total and the shares.", "The remaining notes are on the crystal's structure and ground state.", "Without spin–orbit coupling, a narrow gap in r²SCAN of a compound of Sb, Te, Hg or Tl can be too wide as well as too narrow."]}, "run_times": {"this_property": ["r²SCAN DFPT Γ-point phonons, permittivity and Born charges with their ground state (16 atoms, 72 k-points, 294-point k-mesh for the density and further k-points of its own for the field's response): 9.0 min on 16 vCPUs (Intel Xeon).", "r²SCAN DFPT Raman tensors and χ⁽²⁾ with their ground state (16 atoms, 48 k-points, 448-point k-mesh for the density and further k-points of its own for the field's response): 22 min on 16 vCPUs (Intel Xeon).", "Together these used 8.3 vCPU-hours."]}}